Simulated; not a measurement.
{"series": "Al(hfac)Cl2* (hfac is hexafluoroacetylacetonate, C5HO2F6), on the clean faces of conductors", "what_changes": "the face", "about": "These values are gathered from the members' own records, and the series may have further members that aren't given here. A pair of members is compared in the methods that have both. The methods disagree on it if two put it in opposite orders, each by more than any stated margin, and it's otherwise too close to tell if one is within that margin. Signs are counted likewise. A percentage is null where the mean size is within the margin. Agreement between methods doesn't show that they're right.", "quantities": [{"quantity": "the energy of Al(hfac)Cl2(g) → Al(hfac)Cl2*, in eV", "methods_and_checks": ["Plane-wave PAW DFT. rev-vdW-DF2 made the structures and vibrations, from starts that learned potentials proposed, and r²SCAN+rVV10, optB88-vdW and RPBE are single points on those structures. optB88-vdW is close kin to rev-vdW-DF2, so their agreement shows little, and RPBE has no dispersion, so it binds large fragments too weakly. A star marks what is adsorbed. Each fragment is alone in its cell on a clean face, where a film that grows is crowded and rough. Energies are electronic, with no zero-point energy unless they say so. Against 9 binding energies of H, O and small molecules on Ru, Rh and Ir, derived from measurements, the mean absolute error was 0.33 eV (29% of the mean size) in rev-vdW-DF2, 0.49 (43%) in r²SCAN+rVV10, 0.33 (29%) in optB88-vdW and 0.29 (25%) in RPBE. In rev-vdW-DF2, all of them were too strong. RPBE's error is mostly that of NH₃ and two alkanes, which it binds too weakly or not at all. In rev-vdW-DF2, 7 differences between them of over 0.2 eV (0.61 on average) were 25% off, and 100% had the right sign. So rev-vdW-DF2 missed our pass mark (0.2 eV and 25%, with differences under 50% off and 85% right in sign). Trends between faces are barely tested. No measured case had a halogen, a precursor or a large ligand, or was on Mo or a compound. In all 26 whole reactions that were checked against tabulated enthalpies (of metal halides, carbonyls and RuO₄), all four methods put the way from the gaseous precursor to the film too far uphill, by a mean 1.6 to 1.9 eV a molecule (47% to 57% of the mean size). Their spread doesn't show this error, and how it's shared among the steps is unknown."], "members": [{"member": "η₂-CuAl(001)", "rev-vdW-DF2": -3.14, "r²SCAN+rVV10": -3.35, "optB88-vdW": -3.42, "RPBE": -1.1}, {"member": "θ-CuAl₂(001)", "rev-vdW-DF2": -2.61, "r²SCAN+rVV10": -2.72, "optB88-vdW": -2.87, "RPBE": -0.77}, {"member": "θ-CuAl₂(101)", "note": "It moves an atom of the slab by 0.76 Å, so it doesn't simply lie on the face as that was cut.", "rev-vdW-DF2": -1.66, "r²SCAN+rVV10": -1.74, "optB88-vdW": -1.92, "RPBE": 0.15}], "agreement": {"margin": 0.05, "all methods but RPBE": {"on_each_member's_sign": {"agree": 3, "disagree": 0}, "on_each_pair's_order": {"agree": 3, "disagree": 0}}, "all methods": {"on_each_member's_sign": {"agree": 2, "disagree": 1}, "on_each_pair's_order": {"agree": 3, "disagree": 0}}, "r²SCAN+rVV10 against rev-vdW-DF2": {"on_each_member's_sign": {"agree": 3, "disagree": 0}, "on_each_pair's_order": {"agree": 3, "disagree": 0}, "mean_difference": -0.133, "mean_absolute_difference_as_percent_of_the_mean_size": 5.4, "mean_absolute_difference_in_changes_between_members_as_percent_of_their_mean_size": 8.8}, "optB88-vdW against rev-vdW-DF2": {"on_each_member's_sign": {"agree": 3, "disagree": 0}, "on_each_pair's_order": {"agree": 3, "disagree": 0}, "mean_difference": -0.267, "mean_absolute_difference_as_percent_of_the_mean_size": 10.8, "mean_absolute_difference_in_changes_between_members_as_percent_of_their_mean_size": 1.4}, "RPBE against rev-vdW-DF2": {"on_each_member's_sign": {"agree": 2, "disagree": 1}, "on_each_pair's_order": {"agree": 3, "disagree": 0}, "mean_difference": 1.9, "mean_absolute_difference_as_percent_of_the_mean_size": 76.8, "mean_absolute_difference_in_changes_between_members_as_percent_of_their_mean_size": 15.5}}}]}